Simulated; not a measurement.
{"formula": "SrZrV2O8", "space_group": "C2/m", "property": "band gap under pressure", "method": {"name": "r²SCAN, from cells of slightly less and more volume with the shape and atoms relaxed, at 0 K", "program": "dft", "known_error": "In our tests of r²SCAN on nine mostly stiff crystals without moments, the gap's dE/d ln V was on average 1.0 eV from the measured one and its dE/dP 7 meV per GPa, though a soft crystal's error per GPa can be many times that."}, "notes": ["The remaining notes are on the crystal's structure and ground state.", "In our tests on thirteen oxides of pentavalent V, the gap in r²SCAN was from 13% narrower than the measured one to 30% wider, and more often wider."], "caution": "Some of these results are doubtful; see the notes after them.", "values": {"gap_slope_with_pressure_meV_per_GPa": 19.6, "gap_slope_with_log_volume_eV": -0.93, "least_direct_gap_slope_with_log_volume_eV": -1.35, "hydrostatic_bulk_modulus_GPa": 47.5}, "structure": {"cell": {"a": 8.75, "b": 5.747, "c": 7.368, "beta": 91.09}, "sites": [["Sr", "2a", 0, 0, 0], ["Zr", "2c", 0, 0, 0.5], ["V", "4i", 0.3661, 0, 0.7278], ["O", "4i", 0.2318, 0, 0.5587], ["O", "4i", 0.2865, 0, 0.9282], ["O", "8j", 0.025, 0.2457, 0.2911]], "relaxed_in": "r²SCAN", "starting_structure": "a calculated one, made by putting other elements into a structure from the Materials Project or the Crystallography Open Database and relaxing it with the learned potential PET-OMat"}, "ground_state": {"method": "r²SCAN", "program": "dft", "energy_above_hull_meV_per_atom": 4, "band_gap_eV": 3.37, "magnetic_order": "none"}, "notes_on_the_results": {"notes": ["With 2% less and more volume (steps of 0.02 in ln V), and the shape and atoms relaxed, the pressure changes by +0.95 and −0.95 GPa, which is a bulk modulus of 47.5 GPa. Each 1% of volume changes a by 0.69%, b by 0.07% and c by 0.23%, and the angles too.", "The r²SCAN gap changes by +19 meV when squeezed and by −19 meV when stretched, so dE/d ln V is −0.93 eV and dE/dP is 19.6 meV per GPa.", "The least direct gap changes by +27 meV when squeezed and by −27 meV when stretched, so its dE/d ln V is −1.35 eV and its dE/dP is 28.3 meV per GPa.", "A slope of under 1 eV in the volume is within the method's error, so even its sign is unsure."]}, "run_times": {"this_property": ["r²SCAN relaxation in a fixed cell, 7 runs (12 atoms, 196 k-points): from 9 s (2 steps) to 17 s (6 steps) on 16 vCPUs (AMD EPYC), summing to 86 s.", "r²SCAN single point with band energies, 3 runs (12 atoms, 48 k-points): from 13 s (bands at 50 k-points) to 14 s (bands at 55 k-points) on 4 vCPUs (AMD EPYC), summing to 41 s.", "Together these used 26 vCPU-minutes."]}}